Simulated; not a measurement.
{"formula": "KCdZn2(BO3)2F", "space_group": "P-31c", "property": "electric field gradients and quadrupole couplings", "method": {"name": "r²SCAN", "program": "dft", "known_error": "In our tests on 74 crystals, 83 quadrupole couplings of various elements lay typically 10% from the measured ones, and within 25% four times in five, though small ones can be far off."}, "notes": ["The gradients are for atoms at rest. Vzz is the tensor's principal value of largest size. A coupling is the size of eQVzz/h, for the isotope's tabulated quadrupole moment Q (Stone, IAEA, INDC(NDS)-0833, 2021).", "The remaining notes are on the crystal's structure and ground state.", "The gap in r²SCAN is typically 20 to 30% too narrow, by our tests."], "caution": "Some of these results are doubtful; see the notes after them.", "structure": {"cell": {"a": 5.026, "c": 15.094}, "sites": [["K", "2a", 0, 0, 0.25], ["Cd", "2b", 0, 0, 0], ["Zn", "4f", "1/3", "2/3", 0.1165], ["B", "4f", "1/3", "2/3", 0.5953], ["O", "12i", 0.0671, 0.3856, 0.5956], ["F", "2c", "1/3", "2/3", 0.25]], "relaxed_in": "r²SCAN", "starting_structure": "a measured one from the Crystallography Open Database"}, "values": {"sites": {"K": {"Vzz_1e21_V_per_m2": -1.69, "asymmetry": 0.0, "isotope": "39K", "quadrupole_coupling_size_MHz": 2.47, "highest_NQR_line_MHz": 1.23}, "Cd": {"Vzz_1e21_V_per_m2": -4.68, "asymmetry": 0.0}, "Zn": {"Vzz_1e21_V_per_m2": 8.65, "asymmetry": 0.0, "isotope": "67Zn", "quadrupole_coupling_size_MHz": 25.5, "highest_NQR_line_MHz": 7.66}, "B": {"Vzz_1e21_V_per_m2": 2.61, "asymmetry": 0.0, "Vzz_axis": "along c", "isotope": "11B", "quadrupole_coupling_size_MHz": 2.56, "highest_NQR_line_MHz": 1.28}, "O": {"Vzz_1e21_V_per_m2": 5.8, "asymmetry": 0.85, "isotope": "17O", "quadrupole_coupling_size_MHz": 3.59, "highest_NQR_line_MHz": 0.973}, "F": {"Vzz_1e21_V_per_m2": 8.62, "asymmetry": 0.0}}}, "ground_state": {"method": "r²SCAN", "program": "dft", "energy_above_hull_meV_per_atom": 0, "magnetic_order": "none"}, "notes_on_the_results": {"notes": ["By Löwdin's projections, B's p orbital along the axis of Vzz holds 0.58 electrons, and the two across it 0.63 each on average. These counts move charge from anions to cations, so they compare only between sites with like neighbours, and to about 0.03 electron. In our tests an imbalance of under 0.2 electron followed the gradient poorly.", "Where the asymmetry is near 1, Vzz's sign and axis say little."]}, "run_times": {"this_property": ["r²SCAN single point with electric field gradients (26 atoms, 147 k-points): 10 s on 16 vCPUs (AMD EPYC).", "r²SCAN single point (26 atoms, 147 k-points): 10 s on 16 vCPUs (AMD EPYC).", "Together these used 5.3 vCPU-minutes."]}}